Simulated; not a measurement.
{"material": "amorphous Sb₁₄Si₁₀Te₆₁Se₁₅", "nominal_atomic_percent": {"Sb": 14.0, "Se": 15.0, "Si": 10.0, "Te": 61.0}, "how_its_cells_were_made": "A learned potential (a NEP) cooled 6 melts of about 100 atoms (starting temperature 1200 K) at 0.7 K/ps, under 0.3 GPa, and another, PET-MAD, annealed them. VASP, in r²SCAN+rVV10 without spin, then relaxed each glass's atoms and volume at 0 K. The melts were cooled under a load, which was chosen to bring six trial glasses near their measured densities. So fast a quench leaves more disorder than a real glass has, and the composition may really crystallise or unmix.", "cell": "Number 6 of 6. One cell's values scatter about the glass's.", "atoms_in_the_cell": {"Sb": 14, "Se": 15, "Si": 10, "Te": 61}, "structure": {"method": "A learned potential's quench, last relaxed in r²SCAN+rVV10 by our DFT code.", "cubic_cell_side_angstrom": 15.11, "positions_angstrom": {"Sb": [[7.22, 11.82, 7.99], [1.77, 12.07, 13.73], [5.66, 1.41, 7.7], [11.4, 5.83, 8.27], [12.74, 12.05, 14.55], [12.98, 11.86, 3.82], [4.31, 13.57, 2.56], [5.49, 5.21, 14.04], [11.01, 11.41, 9.24], [7.48, 6.4, 6.9], [9.17, 14.1, 13.63], [3.86, 1.39, 14.49], [3.63, 12.95, 6.61], [5.69, 8.99, 11.6]], "Se": [[2.03, 6.19, 7.15], [13.65, 7.44, 8.02], [11.09, 4.47, 14.6], [7.77, 10.06, 1.97], [3.67, 11.14, 1.73], [11.58, 14.07, 0.95], [0.34, 9.89, 2.29], [14.78, 6.69, 4.32], [13.1, 9.65, 5.14], [7.58, 13.77, 11.59], [3.53, 6.56, 3.8], [9.52, 11.49, 13.8], [12.97, 4.86, 2.41], [1.65, 3.64, 4.22], [1.76, 13.14, 4.08]], "Si": [[1.7, 5.82, 4.9], [9.51, 11.18, 0.95], [7.01, 8.97, 0.09], [0.01, 8.94, 4.36], [9.82, 13.16, 2.08], [15.07, 5.66, 8.03], [3.49, 4.37, 3.02], [2.06, 11.03, 3.34], [10.79, 4.62, 1.77], [13.24, 4.09, 0.28]], "Te": [[0.03, 13.2, 0.51], [14.79, 5.4, 13.92], [14.45, 1.7, 8.37], [14.35, 1.03, 2.91], [7.86, 14.63, 2.47], [10.31, 5.86, 5.1], [3.6, 0.6, 5.95], [5.92, 10.73, 13.81], [9.3, 7.85, 8.75], [10.02, 2.29, 2.5], [2.51, 0.45, 1.63], [8.82, 3.67, 8.5], [14.32, 8.9, 10.85], [13.85, 1.65, 0.28], [2.61, 0.95, 10.59], [11.28, 14.15, 11.56], [0.4, 12.93, 11.36], [5.16, 13.49, 9.07], [13.76, 11.6, 8.36], [2.16, 9.61, 5.46], [13.03, 13.49, 6.45], [1.43, 1.92, 12.88], [3.03, 4.26, 0.55], [2.82, 3.4, 9.18], [9.07, 7.76, 14.35], [5.4, 6.89, 8.9], [2.29, 8.17, 10.36], [11.54, 9.43, 11.15], [3.92, 13.84, 13.17], [0.31, 15.0, 6.53], [5.66, 3.21, 3.57], [9.29, 6.47, 2.57], [9.29, 3.12, 5.76], [13.79, 3.85, 6.75], [5.2, 9.56, 7.57], [12.4, 3.04, 11.06], [10.21, 1.57, 10.01], [8.08, 10.87, 10.54], [11.97, 1.63, 4.35], [9.88, 9.86, 6.97], [7.58, 6.68, 12.31], [6.09, 14.06, 0.25], [13.95, 15.03, 12.18], [13.03, 7.51, 14.42], [10.27, 12.4, 4.45], [3.54, 10.71, 10.14], [0.66, 4.86, 10.37], [7.3, 3.34, 0.28], [3.34, 7.59, 12.86], [5.24, 7.31, 0.79], [8.45, 2.58, 12.96], [6.77, 8.71, 5.38], [5.12, 4.25, 10.43], [5.33, 3.93, 6.22], [6.46, 1.09, 11.76], [14.79, 9.45, 13.57], [7.79, 0.38, 6.06], [5.93, 12.2, 5.13], [11.48, 5.62, 11.08], [9.1, 14.16, 8.04], [11.79, 10.08, 1.34]]}}, "density": {"method": "The volume that VASP's r²SCAN+rVV10 gave after the learned potential's quench.", "known_error": "It was about 4% under the measured density in 32 chalcogenide glasses and films.", "g_per_cm3": 5.27}, "thermal_conductivity": {"method": "Calculated by the harmonic theory of Allen and Feldman, in r²SCAN+rVV10 without spin, by our plane-wave PAW DFT code. That relaxed the cell's atoms again at its volume, to 0.003 eV/Å, and found its force constants by perturbation theory, at 300 eV and Γ. They were interpolated to 4×4×4 wavevectors. The long-ranged forces of the Born charges are left out in this cell, where the filled and empty levels at that k-point, which may be a defect's, lie within 0.5 eV, and the levels there are smeared by 0.05 eV. A mode's diffusivity sums its couplings to the others by the heat flux, and we gave that sum's delta function a Gaussian's standard deviation of 0.29 meV, which is four spacings of the lower half of the modes. The modes have Bose–Einstein statistics, and the structure is frozen at every temperature. Anharmonicity, the long free paths of sound waves, any electrons' heat and a film's interfaces are left out.", "known_error": "It usually reads low, and it failed its check on changes. For about 35 chalcogenide glasses and films at room temperature, it gave a median of about 0.75 of the measured value, and 0.6 to 1.15 for eight in ten. Most bulk selenides read about 0.7, as did Ge₂Sb₂Te₅, the best-measured film, while one laboratory's films and two Te-rich glasses mostly read high. It followed the changes among bulk Ge–Ga–Se glasses, but among like tellurides it did worse than assuming none. Other temperatures are unchecked, and many such glasses soften or crystallise below 600 K.", "cautions": ["Some of these results are doubtful; see the notes after them."], "at_300_k_w_per_m_k": 0.134, "along_x_y_and_z_at_300_k_w_per_m_k": [0.136, 0.142, 0.123], "by_temperature_w_per_m_k": {"100 K": 0.126, "150 K": 0.131, "200 K": 0.132, "250 K": 0.133, "300 K": 0.134, "400 K": 0.134, "500 K": 0.134, "600 K": 0.135}, "notes_on_the_results": {"cautions": ["In this cell, some interpolated modes away from Γ are imaginary, and are left out."]}}, "run_times": ["r²SCAN+rVV10 relaxation, perturbation theory and Allen–Feldman sums in our DFT code (100 atoms): 2,858 s on 16 vCPUs (AMD EPYC)."]}